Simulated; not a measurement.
{"formula": "ZrIrGe", "space_group": "Pnma", "property": "electric field gradients and quadrupole couplings", "method": {"name": "r²SCAN", "program": "dft", "known_error": "These runs use's own PAW data, which differ from the ground state's."}, "notes": ["The gradients are for atoms at rest. Vzz is the tensor's principal value of largest size. A coupling is the size of eQVzz/h, for the isotope's tabulated quadrupole moment Q (Stone, IAEA, INDC(NDS)-0833, 2021).", "Spin–orbit coupling is left out, which can move the gradients at and beside Ir. In our tests it moved some heavy elements' by next to nothing, and Bi's in Bi₂Se₃ by over half."], "caution": "Some of these results are doubtful; see the notes after them.", "structure": {"cell": {"a": 6.605, "b": 4.043, "c": 7.538}, "sites": [["Zr", "4c", 0.0197, 0.25, 0.1877], ["Ir", "4c", 0.1503, 0.25, 0.5651], ["Ge", "4c", 0.2702, 0.25, 0.8829]], "relaxed_in": "r²SCAN", "starting_structure": "a calculated one from the Materials Project"}, "values": {"sites": {"Zr": {"Vzz_1e21_V_per_m2": -4.53, "asymmetry": 0.2, "isotope": "91Zr", "quadrupole_coupling_size_MHz": 19.3, "highest_NQR_line_MHz": 5.74}, "Ir": {"Vzz_1e21_V_per_m2": -8.26, "asymmetry": 0.69, "Vzz_axis": "at 55° to its shortest bond (to Ge)", "isotope": "191Ir", "quadrupole_coupling_size_MHz": 163, "highest_NQR_line_MHz": 87.6}, "Ge": {"Vzz_1e21_V_per_m2": 0.94, "asymmetry": 0.82, "isotope": "73Ge", "quadrupole_coupling_size_MHz": 4.46, "highest_NQR_line_MHz": 0.701}}}, "ground_state": {"method": "r²SCAN", "program": "dft", "energy_above_hull_meV_per_atom": 0, "magnetic_order": "none"}, "notes_on_the_results": {"notes": ["By Löwdin's projections in the DFT code, Ir's d orbitals hold 8.04 electrons, and dxy + dx²−y² − (dxz + dyz)/2 − dz² is +0.01, with z along the axis of Vzz. These counts move charge from anions to cations, so they compare only between sites with like neighbours, and to about 0.03 electron. A positive imbalance makes Vzz more positive, but uneven p orbitals, which aren't counted, often outweigh it.", "The gradient at Ir is less sure than the known error says.", "At Zr and Ge, a coarser mesh of k-points may change the gradient by up to a quarter, or by 0.04 × 10²¹ V/m² where it is small.", "Where the asymmetry is near 1, Vzz's sign and axis say little.", "The remaining notes are on the crystal's structure and ground state.", "Learned potentials relaxed some other structures of this formula and put them higher, and DFT didn't calculate them, so one may still be lower."]}, "run_times": {"this_property": ["r²SCAN single point with electric field gradients (12 atoms, 910 k-points): 2.4 min on 4 vCPUs (Intel Xeon).", "r²SCAN single point with electric field gradients on a coarser k-mesh as a check (12 atoms, 450 k-points): 36 s on 4 vCPUs (Intel Xeon).", "r²SCAN single point (12 atoms, 450 k-points): 12 s on 16 vCPUs (AMD EPYC).", "Together these used 15 vCPU-minutes."]}}